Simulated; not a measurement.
{"formula": "SrMoO4", "space_group": "Cmcm", "property": "infrared spectrum", "method": {"name": "r²SCAN, from the harmonic vibrations at Γ and the Born charges", "program": "dft", "known_error": "In our tests of r²SCAN on 200 measured infrared and Raman lines of 41 crystals, half of the frequencies were within 1.6% and nine in ten within 7%, soft ones worst, but no intensity was compared with a measurement."}, "notes": ["By symmetry, the optical modes are 6Ag + 5B1g + 2B2g + 5B3g, seen in Raman spectra alone; 4B1u + 5B2u + 4B3u, seen in infrared spectra alone; and 2Au, seen in neither.", "Only a few kinds of bond are examined in naming a mode's motion, so it may also stretch others.", "The lines are at their harmonic, transverse frequencies. Stability away from Γ wasn't calculated. Intensities are areas, averaged over directions and for a mole of the formula as it's written. A relative one has the largest as 100, and is null where symmetry forbids the line. Brackets give the direction of the field that is absorbed. Only the main shares of the kinetic energy are given.", "The remaining notes are on the crystal's structure and ground state.", "In a wide-gap oxide of Ti, V, Nb, Ta, Mo or W, the gap in r²SCAN is typically 0 to 15% below the measured edge of absorption, by our tests."], "values": {"infrared_active_lines": 13, "strongest_line_cm-1": 825, "its_intensity_km_per_mol": 1011, "total_intensity_km_per_mol": 3328, "highest_polar_longitudinal_frequency_cm-1": 946, "lines": [{"frequency_cm-1": 33, "symmetry": "B1g", "relative_intensity": null, "raman_active": true, "kinetic_energy": "Mo 40%, Sr 35%, O 24%", "motion": "shifts MoO₄ groups"}, {"frequency_cm-1": 81, "symmetry": "Ag", "relative_intensity": null, "raman_active": true, "kinetic_energy": "Sr 42%, Mo 37%, O 21%", "motion": "shifts MoO₄ groups"}, {"frequency_cm-1": 93, "symmetry": "B3g", "relative_intensity": null, "raman_active": true, "kinetic_energy": "Mo 49%, Sr 30%, O 21%", "motion": "shifts MoO₄ groups"}, {"frequency_cm-1": 111, "symmetry": "B1g", "relative_intensity": null, "raman_active": true, "kinetic_energy": "Sr 48%, O 39%"}, {"frequency_cm-1": 130, "symmetry": "B3u (∥ a)", "relative_intensity": 9, "raman_active": false, "kinetic_energy": "Sr 59%, O 22%, Mo 19%"}, {"frequency_cm-1": 136, "symmetry": "B3g", "relative_intensity": null, "raman_active": true, "kinetic_energy": "O 50%, Sr 38%"}, {"frequency_cm-1": 142, "symmetry": "B1u (∥ c)", "relative_intensity": 6, "raman_active": false, "kinetic_energy": "Sr 49%, O 30%, Mo 21%"}, {"frequency_cm-1": 162, "symmetry": "Au", "relative_intensity": null, "raman_active": false, "kinetic_energy": "O 100%", "motion": "turns MoO₄ groups"}, {"frequency_cm-1": 170, "symmetry": "Ag", "relative_intensity": null, "raman_active": true, "kinetic_energy": "Sr 58%, Mo 23%, O 19%"}, {"frequency_cm-1": 171, "symmetry": "B2g", "relative_intensity": null, "raman_active": true, "kinetic_energy": "O 100%", "motion": "turns MoO₄ groups"}, {"frequency_cm-1": 174, "symmetry": "B1g", "relative_intensity": null, "raman_active": true, "kinetic_energy": "O 74%, Sr 17%", "motion": "turns MoO₄ groups"}, {"frequency_cm-1": 174, "symmetry": "B2u (∥ b)", "relative_intensity": 21, "raman_active": false, "kinetic_energy": "Sr 64%, O 21%, Mo 15%"}, {"frequency_cm-1": 189, "symmetry": "B3u (∥ a)", "relative_intensity": 2, "raman_active": false, "kinetic_energy": "O 92%", "motion": "turns MoO₄ groups"}, {"frequency_cm-1": 209, "symmetry": "B3g", "relative_intensity": null, "raman_active": true, "kinetic_energy": "O 64%, Sr 31%", "motion": "turns MoO₄ groups"}, {"frequency_cm-1": 210, "symmetry": "B1u (∥ c)", "relative_intensity": 5, "raman_active": false, "kinetic_energy": "O 81%, Sr 16%", "motion": "turns MoO₄ groups"}, {"frequency_cm-1": 286, "symmetry": "B2g", "relative_intensity": null, "raman_active": true, "kinetic_energy": "O 100%", "motion": "bends MoO₄ groups"}, {"frequency_cm-1": 292, "symmetry": "B1u (∥ c)", "relative_intensity": 3, "raman_active": false, "kinetic_energy": "O 83%, Mo 17%", "motion": "bends MoO₄ groups"}, {"frequency_cm-1": 296, "symmetry": "Au", "relative_intensity": null, "raman_active": false, "kinetic_energy": "O 100%", "motion": "bends MoO₄ groups"}, {"frequency_cm-1": 332, "symmetry": "Ag", "relative_intensity": null, "raman_active": true, "kinetic_energy": "O 100%", "motion": "bends MoO₄ groups"}, {"frequency_cm-1": 333, "symmetry": "B3u (∥ a)", "relative_intensity": 8, "raman_active": false, "kinetic_energy": "O 80%, Mo 20%", "motion": "bends MoO₄ groups"}, {"frequency_cm-1": 335, "symmetry": "B3g", "relative_intensity": null, "raman_active": true, "kinetic_energy": "O 86%", "motion": "bends MoO₄ groups"}, {"frequency_cm-1": 346, "symmetry": "B1g", "relative_intensity": null, "raman_active": true, "kinetic_energy": "O 82%, Mo 18%", "motion": "bends MoO₄ groups"}, {"frequency_cm-1": 347, "symmetry": "B2u (∥ b)", "relative_intensity": 0, "raman_active": false, "kinetic_energy": "O 99%", "motion": "bends MoO₄ groups"}, {"frequency_cm-1": 382, "symmetry": "B2u (∥ b)", "relative_intensity": 13, "raman_active": false, "kinetic_energy": "O 74%, Mo 25%", "motion": "bends MoO₄ groups"}, {"frequency_cm-1": 387, "symmetry": "Ag", "relative_intensity": null, "raman_active": true, "kinetic_energy": "O 80%, Mo 20%", "motion": "bends MoO₄ groups"}, {"frequency_cm-1": 824, "symmetry": "Ag", "relative_intensity": null, "raman_active": true, "kinetic_energy": "O 80%, Mo 20%", "motion": "stretches Mo–O antisymmetrically"}, {"frequency_cm-1": 825, "symmetry": "B1u (∥ c)", "relative_intensity": 100, "raman_active": false, "kinetic_energy": "O 80%, Mo 20%", "motion": "stretches Mo–O antisymmetrically"}, {"frequency_cm-1": 827, "symmetry": "B1g", "relative_intensity": null, "raman_active": true, "kinetic_energy": "O 81%, Mo 19%", "motion": "stretches Mo–O antisymmetrically"}, {"frequency_cm-1": 834, "symmetry": "B3u (∥ a)", "relative_intensity": 78, "raman_active": false, "kinetic_energy": "O 81%, Mo 19%", "motion": "stretches Mo–O antisymmetrically"}, {"frequency_cm-1": 853, "symmetry": "B2u (∥ b)", "relative_intensity": 80, "raman_active": false, "kinetic_energy": "O 81%, Mo 19%", "motion": "stretches Mo–O antisymmetrically"}, {"frequency_cm-1": 872, "symmetry": "B3g", "relative_intensity": null, "raman_active": true, "kinetic_energy": "O 80%, Mo 20%", "motion": "stretches Mo–O antisymmetrically"}, {"frequency_cm-1": 923, "symmetry": "B2u (∥ b)", "relative_intensity": 5, "raman_active": false, "kinetic_energy": "O 99%", "motion": "stretches Mo–O symmetrically"}, {"frequency_cm-1": 924, "symmetry": "Ag", "relative_intensity": null, "raman_active": true, "kinetic_energy": "O 100%", "motion": "stretches Mo–O symmetrically"}]}, "structure": {"cell": {"a": 7.632, "b": 6.79, "c": 7.669}, "sites": [["Sr", "4c", 0, 0.1236, 0.25], ["Mo", "4c", 0, 0.6313, 0.25], ["O", "8f", 0, 0.2106, 0.5669], ["O", "8g", 0.1847, 0.474, 0.25]], "relaxed_in": "r²SCAN", "starting_structure": "a calculated one from the Open Quantum Materials Database"}, "ground_state": {"method": "r²SCAN", "program": "dft", "energy_above_hull_meV_per_atom": 64, "magnetic_order": "none"}, "notes_on_the_results": {"notes": ["The Born charges, as means over directions and each element's atoms, are 2.70 for Sr, 3.77 for Mo and −1.62 for O. A line's dipole needn't follow from the mean Born charges, since their principal values run from −3.13 to −0.67 for O.", "The remaining notes are on the crystal's structure and ground state.", "The crystal lies 64 meV per atom above another structure of this formula, one from the Materials Project in space group I4_1/a."]}, "run_times": {"this_property": ["r²SCAN DFPT Γ-point phonons, permittivity and Born charges with their ground state (12 atoms, 63 k-points, further k-points of its own for the field's response): 29 s on 16 vCPUs (Intel Xeon)."]}}